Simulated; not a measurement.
{"material": "NaPd3Si2", "space_group": "Imm2 (44)", "method": "Plane-wave PAW DFT in our DFT code, on a perfect, fully ordered crystal, which may really be disordered, or stable only at another pressure or temperature. The main method, r²SCAN, relaxed it at 0 K within its space group, and searched its primitive cell for a lower electronic or magnetic state. Its Fermi surface is in r²SCAN, PBEsol, LAK (the meta-GGA of Lebeda, Aschebrock and Kümmel), HSE06 and r²SCAN with spin–orbit coupling, all from that structure and any moments, with no further search. Spin–orbit coupling is left out unless it's named. The interpolated bands were cut into sheets at a row of energies, for a thermal mean at 295 K, and Chambers's formula was summed over the electrons' semiclassical orbits on them, without magnetic breakdown. Except in any section on phonons, the scattering isn't calculated. Every state is assumed to have either the same mean free path λ or the same relaxation time, whose size then cancels from the weak-field Hall coefficient. In r²SCAN with spin–orbit coupling the sheets are the program's coarser ones, since the run with the usual ones failed. The Hall tensors for assumed scattering in r²SCAN with spin–orbit coupling, at 295 K, and any bands' parts of them, come instead from further runs, in which our own code summed the weak-field limit of Chambers's formula over the sheets' triangles, with no orbits. Those sheets were cut at the usual accuracy, though in r²SCAN with spin–orbit coupling without the program's optional refinement.", "definitions": "The Hall tensor R is that of E = (R B) × J, and is negative for electrons. Its mean is a third of its trace. The Hall density is 1/|eR|, from that mean, and counts the carriers only for a single round pocket. ρλ is the resistivity times an equal path, and its mean is that of the mean conductivity. The Hall mobility is the size of the mean R over the mean resistivity, so in an anisotropic metal it mixes directions. It's left out where the anisotropy is extreme, or puts it above the mobility for every choice of axes. The ballistic conductance is per area of the named plane. x lies along a, y in the plane of a and b, and z at right angles to both.", "tests": "Our tests, as shares of a Hall tensor's largest component (or of 0.5e-10 m³/C, if that is more), for assumed scattering: in the main method, finer meshes and sheets moved about 4,000 metals' tensors at 0 K by a median 0.3%, about one in 100 by over 10%, and the worst by 56%. Our own sum over the triangles stands in for the orbits where the usual sheets failed, where ρλ differs over tenfold between directions, or where the tensors at 0 and 295 K lie very far apart. In PBEsol, VASP with BoltzTraP2 repeated 131 cells of up to 8 atoms within a median 2.5% for equal paths and 5% for equal times, though a tenth were over about 20% off, and the worst 73%. The finer settings moved the mean transverse magnetoresistance at 100 T nm by a median 0.3% of itself and up to 20%, where it's over 0.001%. HSE06's k-mesh is twice as coarse as the others', and neither it nor the phonons' meshes were tested.", "lab_check": "Our Hall coefficients missed their lab check, which was fixed beforehand for equal paths. In 15 nonmagnetic compounds at room temperature, two of them silicides and none an aluminide, the main method's differed from the measured ones by a median 59%, with one sign wrong, and 5 of 14 elements' signs were wrong too. For equal times the compounds' differed by 57%, with no sign wrong. With the phonons' own scattering they differed by 39%, with no sign wrong, in the 14 that gave a value. Most of the measurements are of films or were read off figures, and three doubtful ones were left out. Other studies of three of our worst misses, which we looked for only afterwards, differ from those used by up to tenfold and lie nearer to ours, so these figures may overstate our errors up to twofold.", "with_the_phonons'_scattering": "Its phonons weren't calculated, so its stability is unchecked too.", "Hall_coefficient_at_295_K_for_assumed_scattering_1e-10_m3_C": {"r²SCAN": {"equal_mean_free_paths": {"field along a": 1.83, "field along b": -11.1, "field along c": -7.45, "mean": -5.58}, "equal_relaxation_times": {"field along a": 0.015, "field along b": -11.8, "field along c": -8.44, "mean": -6.73}}, "PBEsol": {"equal_mean_free_paths": {"field along a": 1.98, "field along b": -9.89, "field along c": -7.01, "mean": -4.97}, "equal_relaxation_times": {"field along a": -0.805, "field along b": -11.3, "field along c": -8.86, "mean": -6.98}}, "LAK": {"equal_mean_free_paths": {"field along a": 2.89, "field along b": -13.0, "field along c": -7.15, "mean": -5.74}, "equal_relaxation_times": {"field along a": 2.56, "field along b": -12.2, "field along c": -7.3, "mean": -5.66}}, "HSE06": {"equal_mean_free_paths": {"field along a": 3.24, "field along b": -13.9, "field along c": -7.57, "mean": -6.09}, "equal_relaxation_times": {"field along a": 4.17, "field along b": -12.5, "field along c": -7.2, "mean": -5.17}}, "r²SCAN with spin–orbit coupling": {"equal_mean_free_paths": {"field along a": 1.72, "field along b": -11.2, "field along c": -7.55, "mean": -5.68}, "equal_relaxation_times": {"field along a": 0.072, "field along b": -11.7, "field along c": -8.59, "mean": -6.75}}}, "its_mean_for_equal_paths": {"sign": "All 5 methods with a value have it negative, though they share that assumption.", "range_across_methods_1e-10_m3_C": 1.12, "as_percent_of_their_mean_size": 20.0}, "from_that_mean": {"r²SCAN": {"sign": "as of electrons", "Hall_density_1e22_per_cm3": 1.12, "Hall_density_per_atom": 0.183, "Hall_mobility_for_each_nm_of_path_cm2_V_s": 1.94}, "PBEsol": {"sign": "as of electrons", "Hall_density_1e22_per_cm3": 1.26, "Hall_density_per_atom": 0.205, "Hall_mobility_for_each_nm_of_path_cm2_V_s": 1.81}, "LAK": {"sign": "as of electrons", "Hall_density_1e22_per_cm3": 1.09, "Hall_density_per_atom": 0.178, "Hall_mobility_for_each_nm_of_path_cm2_V_s": 1.83}, "HSE06": {"sign": "as of electrons", "Hall_density_1e22_per_cm3": 1.03, "Hall_density_per_atom": 0.167, "Hall_mobility_for_each_nm_of_path_cm2_V_s": 1.94}, "r²SCAN with spin–orbit coupling": {"sign": "as of electrons", "Hall_density_1e22_per_cm3": 1.1, "Hall_density_per_atom": 0.179, "Hall_mobility_for_each_nm_of_path_cm2_V_s": 1.97}}, "by_band_in_r²SCAN_for_equal_paths": {"about": "The bands near the Fermi level, upwards in energy, but for those with next to no part. Two that a screw axis sticks together on a face of the zone count as one.", "bands": [{"percent_of_the_conductivity": 42.5, "part_of_the_mean_Hall_coefficient_1e-10_m3_C": 6.56}, {"percent_of_the_conductivity": 57.0, "part_of_the_mean_Hall_coefficient_1e-10_m3_C": -11.4}, {"percent_of_the_conductivity": 0.5, "part_of_the_mean_Hall_coefficient_1e-10_m3_C": -0.705}]}, "magnetoresistance": {"about": "The rise of the resistivity in a field, in % and to no finer than 0.001, for equal paths. It depends only on the field times the path. A mean is over fields and currents along x, y and z. These values have no lab check.", "transverse_mean": {"r²SCAN": {"100 T nm": 1.9, "1000 T nm": 58.0}, "PBEsol": {"100 T nm": 2.0, "1000 T nm": 58.0}, "LAK": {"100 T nm": 1.8, "1000 T nm": 58.0}, "HSE06": {"100 T nm": 1.7, "1000 T nm": 56.0}, "r²SCAN with spin–orbit coupling": {"100 T nm": 1.9, "1000 T nm": 58.0}}, "longitudinal_mean": {"r²SCAN": {"100 T nm": 0.72, "1000 T nm": 13.0}, "PBEsol": {"100 T nm": 0.86, "1000 T nm": 14.0}, "LAK": {"100 T nm": 0.62, "1000 T nm": 12.0}, "HSE06": {"100 T nm": 0.58, "1000 T nm": 11.0}, "r²SCAN with spin–orbit coupling": {"100 T nm": 0.73, "1000 T nm": 13.0}}, "in_r²SCAN_at_100_T_nm": {"field along x": {"current along x": 0.98, "current along y": 2.2, "current along z": 1.8}, "field along y": {"current along x": 2.4, "current along y": 0.7, "current along z": 1.4}, "field along z": {"current along x": 1.8, "current along y": 1.8, "current along z": 0.49}}}, "Fermi_surface": {"r²SCAN": {"rho_lambda_1e-16_ohm_m2": {"along a": 33.1, "along b": 25.6, "along c": 28.6, "mean": 28.8}, "mean_speed_1e5_m_s": 5.72, "ballistic_conductance_1e15_S_m2": {"(001)": 0.252, "(100)": 0.222, "(010)": 0.267, "(110)": 0.255, "(101)": 0.256, "(011)": 0.26, "(111)": 0.264}}, "PBEsol": {"rho_lambda_1e-16_ohm_m2": {"along a": 32.2, "along b": 24.5, "along c": 26.9, "mean": 27.5}, "mean_speed_1e5_m_s": 5.42, "ballistic_conductance_1e15_S_m2": {"(001)": 0.267, "(100)": 0.231, "(010)": 0.278, "(110)": 0.266, "(101)": 0.269, "(011)": 0.275, "(111)": 0.276}}, "LAK": {"rho_lambda_1e-16_ohm_m2": {"along a": 34.8, "along b": 27.8, "along c": 32.1, "mean": 31.3}, "mean_speed_1e5_m_s": 5.74, "ballistic_conductance_1e15_S_m2": {"(001)": 0.225, "(100)": 0.209, "(010)": 0.245, "(110)": 0.237, "(101)": 0.235, "(011)": 0.235, "(111)": 0.242}}, "HSE06": {"rho_lambda_1e-16_ohm_m2": {"along a": 34.4, "along b": 27.6, "along c": 33.1, "mean": 31.4}, "mean_speed_1e5_m_s": 6.71, "ballistic_conductance_1e15_S_m2": {"(001)": 0.222, "(100)": 0.21, "(010)": 0.247, "(110)": 0.239, "(101)": 0.233, "(011)": 0.232, "(111)": 0.24}}, "r²SCAN with spin–orbit coupling": {"rho_lambda_1e-16_ohm_m2": {"along a": 33.2, "along b": 25.7, "along c": 28.6, "mean": 28.8}, "mean_speed_1e5_m_s": 5.64, "ballistic_conductance_1e15_S_m2": {"(001)": 0.252, "(100)": 0.222, "(010)": 0.266, "(110)": 0.255, "(101)": 0.256, "(011)": 0.26, "(111)": 0.263}}}, "at_0_K": {"Hall_coefficient_1e-10_m3_C": {"r²SCAN": {"equal_mean_free_paths": {"field along a": -0.244, "field along b": -11.3, "field along c": -8.35, "mean": -6.64}, "equal_relaxation_times": {"field along a": -0.533, "field along b": -12.2, "field along c": -8.63, "mean": -7.13}}}, "largest_change_of_a_component_with_finer_meshes_and_sheets_in_r²SCAN": {"equal_mean_free_paths": {"1e-10_m3_C": 0.013, "percent_of_the_largest_component": 0.1}, "equal_relaxation_times": {"1e-10_m3_C": 0.014, "percent_of_the_largest_component": 0.1}}}, "copper_calculated_likewise": {"Hall_coefficient_at_295_K_1e-10_m3_C": {"with_the_phonons'_scattering": {"r²SCAN": -0.399, "PBEsol": -0.389, "RPBE": -0.477}, "equal_mean_free_paths": {"r²SCAN": -0.357, "PBEsol": -0.358, "LAK": -0.35, "HSE06": -0.375}, "equal_relaxation_times": {"r²SCAN": -0.452, "PBEsol": -0.453, "LAK": -0.444, "HSE06": -0.472}}, "transverse_magnetoresistance_at_100_T_nm_percent": {"r²SCAN": 0.027, "PBEsol": 0.027, "LAK": 0.027, "HSE06": 0.028}}, "structure_in_r²SCAN": {"conventional_cell": {"lengths_A": [7.0581, 9.7464, 5.6959], "angles_deg": [90.0, 90.0, 90.0]}, "primitive_vectors_A": [[-3.529, 4.8732, 2.8479], [3.529, -4.8732, 2.8479], [3.529, 4.8732, -2.8479]], "fractional_sites": [["Na", 0.0, 0.0, 0.0], ["Na", 0.9355, 0.4355, 0.5], ["Pd", 0.4843, 0.7002, 0.216], ["Pd", 0.4843, 0.2683, 0.784], ["Pd", 0.4776, 0.429, 0.4503], ["Pd", 0.9787, 0.0274, 0.5497], ["Pd", 0.9787, 0.429, 0.9514], ["Pd", 0.4776, 0.0274, 0.0486], ["Si", 0.7457, 0.5551, 0.1906], ["Si", 0.3645, 0.5551, 0.8094], ["Si", 0.2666, 0.9215, 0.3451], ["Si", 0.5764, 0.9215, 0.6549]]}, "run_times": ["relaxation of the crystal in our DFT code, with no result as it ran out of memory: 1,109 s on 32 vCPUs (AMD EPYC 9755).", "r²SCAN relaxation of the crystal, with a search for lower electronic states, in our DFT code (12 atoms): 106 s on one H100.", "r²SCAN Fermi sheets at 295 K, with their orbits in a magnetic field, in our DFT code (12 atoms): 262 s on 16 vCPUs (Intel Xeon).", "r²SCAN Fermi sheets at 0 K, with their orbits in a magnetic field, in our DFT code, 2 runs (12 atoms): 77 to 127 s each on 16 vCPUs (AMD EPYC).", "PBEsol Fermi sheets at 295 K, with their orbits in a magnetic field, in our DFT code (12 atoms): 193 s on 16 vCPUs (AMD EPYC).", "LAK Fermi sheets at 295 K, with their orbits in a magnetic field, in our DFT code (12 atoms): 545 s on 16 vCPUs (AMD EPYC 9755).", "HSE06 Fermi sheets at 295 K, with their orbits in a magnetic field, in our DFT code (12 atoms): 469 s on 16 vCPUs (AMD EPYC).", "r²SCAN with spin–orbit coupling Fermi sheets at 295 K, with their orbits in a magnetic field, in our DFT code, in which at least one calculation stopped for want of memory: 636 s on 16 vCPUs (Intel Xeon).", "r²SCAN with spin–orbit coupling Fermi sheets at 295 K, with their orbits in a magnetic field, in our DFT code (12 atoms): 412 s on 16 vCPUs (Intel Xeon).", "r²SCAN with spin–orbit coupling Fermi sheets at 295 K, for the sum over their triangles, in our DFT code (12 atoms): 430 s on 16 vCPUs (Intel Xeon)."]}